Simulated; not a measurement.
{"molecule": "OtBu", "what": "The cross section and rate for the ionisation of tert-butoxyl radical by electrons, with its polarisability, in the gas", "formula": "C4H9O", "smiles": "CC(C)(C)[O]", "about": "Each species is calculated as one molecule in vacuum, in its lowest form found. Molecules are chosen to fill series, and some have never been made.", "method": {"structure": "The lowest form found of the neutral, a doublet, from starts that the learned potential OrbMol-v2 proposed. It was relaxed in ωB97X-D3(BJ), in PySCF.", "cross_section": "The binary-encounter-Bethe (BEB) model of Kim and Rudd (Phys. Rev. A 50, 3954), a formula with no fitted constant, on the binding and kinetic energies of Hartree–Fock orbitals from PySCF 2.15.1. Those are in def2-TZVP. The level with the largest share (92%) of the orbital that ωB97X-D3(BJ)'s ion lacks is moved to ωB97M-V's vertical ionisation energy, as is any that lies above that, and the others keep Hartree–Fock's energies, which are often too deep. The rates depend strongly on those levels, so they're rougher than the peak. It's the total over all the ions that a collision gives, but leaves out excitation followed by autoionisation. Orbitals of like energies are listed together.", "on_G₀W₀'s_levels": "The same sum, on ωB97X-D3(BJ)'s orbitals in that basis, with their binding energies from PySCF's G₀W₀ (density-fitted, by analytic continuation), and with no level moved. Each estimates a band of the photoelectron spectrum, without spin–orbit coupling, though beyond about 20 eV a real band often breaks up into satellites. Levels that DFT puts deeper than 40 eV only keep DFT's energies, and are marked so. A level's make-up is Löwdin's, in the free atoms' orbitals. Each spin has levels of its own, which only roughly stand for the ion's multiplets.", "dipole_and_polarisability": "ωB97M-V without its VV10 term, in PySCF, with all electrons in x2c-TZVPPall and diffuse functions. The polarisability is the electronic part alone, from the dipole in small static fields."}, "checks_against_measurements": ["On 13 measured peak cross sections of main-group molecules (etchants, CO2 and halides of Si, Ga, Ge and Sn), BEB on Hartree–Fock's levels is off by a mean of 1.54 Å² (20.6%), and it misses the limits that were set beforehand (20% in values, 50% in their differences, and 85% of those with the right sign). Its mean signed error is -9.8%, and its largest is 3.71 Å². Its differences between related molecules are 38% off, and 10 of the 11 that are clearly not zero have the right sign. On those 13, BEB on G₀W₀'s levels is off by 22.7%, and misses the limits too. On 7 more (alcohols, oxides of nitrogen and C2H2), which are too few to judge, the two are off by 12.5% and 20.6%, or 16.1% and 19.5% with a rough value for SiMe4.", "The rates, and the cross sections away from the peak, aren't checked.", "On 240 measured photoelectron bands up to 20 eV, of 50 small closed-shell molecules with no metal (matched in order), G₀W₀ is off by a mean of 0.24 eV (1.6%) and at most 1.0 eV, which passes the limit of 3% that was set beforehand. On 58 measured first bands of closed shells, many with heavy atoms, G₀W₀ is off by a mean of 0.15 eV (1.3%) and at most 0.5 eV, which passes the limit of 3% that was set beforehand. Radicals' aren't checked.", "On 16 measured polarisabilities (of hydrides, halides, three metallocenes and OsO4), ωB97M-V is off by a mean of 0.31 Å³ (3.6%), which passes the limit of 6% that was set beforehand, as do its trends. It had no case like this one, so this counts as unchecked."], "vertical_ionisation_energy_eV": {"ωB97M-V": 9.79, "PBE0-D3(BJ)": 9.63, "r²SCAN-D4": 9.47, "B2GP-PLYP-D3(BJ)": 9.84, "CCSD(T)": 9.89}, "Hartree–Fock_orbitals_[binding_eV,kinetic_eV,electrons]": [[11.6, 53.8, 1, "moved to the ionisation energy"], [12.2, 48.9, 1], [12.6, 41.6, 1], [13.1, 34.1, 1], [14.0, 36.6, 2], [14.1, 43.2, 1], [14.2, 28.7, 2], [14.6, 32.8, 1], [14.6, 40.5, 1], [15.1, 28.2, 2], [15.4, 32.2, 1], [15.9, 31.1, 1], [16.5, 26.5, 1], [17.2, 35.1, 4], [18.6, 52.8, 1], [20.2, 44.8, 1], [20.7, 46.0, 1], [25.6, 34.9, 4], [28.1, 44.8, 1], [28.9, 41.2, 1], [34.7, 63.1, 1], [38.1, 74.2, 1], [305.9, 435.9, 8], [560.2, 794.5, 2]], "BEB_cross_section_Å²": {"10 eV": 0.0101, "12 eV": 0.112, "15 eV": 0.637, "20 eV": 2.93, "30 eV": 6.79, "50 eV": 10.3, "70 eV": 11.3, "100 eV": 11.3, "200 eV": 9.18, "500 eV": 5.49, "1000 eV": 3.35}, "its_peak": {"eV": 82, "Å²": 11.4}, "BEB_rate_coefficient_for_Maxwellian_electrons_m³_per_s": {"kT = 2 eV": {"value": 1.1e-16, "with_the_methods'_highest_and_lowest_ionisation_energies": [1.1e-16, 1.2e-16]}, "kT = 3 eV": {"value": 1.2e-15, "with_the_methods'_highest_and_lowest_ionisation_energies": [1.2e-15, 1.3e-15]}, "kT = 5 eV": {"value": 1e-14, "with_the_methods'_highest_and_lowest_ionisation_energies": [1e-14, 1e-14]}, "kT = 10 eV": {"value": 6.5e-14, "with_the_methods'_highest_and_lowest_ionisation_energies": [6.5e-14, 6.6e-14]}}, "on_G₀W₀'s_levels": {"G₀W₀_levels_[binding_eV,kinetic_eV,electrons,make-up]": [[10.2, 60.2, 1, "71% O 2p, 21% C 2p"], [10.8, 59.4, 1, "64% O 2p, 28% C 2p"], [11.5, 52.4, 1, "49% C 2p, 37% O 2p"], [12.5, 35.1, 1, "66% C 2p, 25% H 1s"], [13.0, 35.9, 2, "57% C 2p, 30% H 1s"], [13.2, 46.5, 1, "40% C 2p, 37% O 2p"], [13.5, 39.2, 1, "44% C 2p, 31% H 1s"], [13.6, 29.3, 2, "57% C 2p, 41% H 1s"], [13.6, 44.5, 1, "43% C 2p, 32% O 2p"], [14.4, 28.8, 3, "58% C 2p, 34% H 1s"], [14.7, 31.5, 1, "54% C 2p, 30% H 1s"], [15.5, 27.8, 1, "68% C 2p, 25% H 1s"], [15.9, 30.2, 2, "62% C 2p, 22% H 1s"], [16.1, 36.4, 3, "50% C 2p, 21% O 2p"], [18.4, 45.1, 2, "29% C 2p, 24% H 1s"], [22.8, 35.7, 4, "48% C 2s, 32% H 1s"], [24.9, 44.5, 2, "48% C 2s"], [30.2, 64.5, 1, "53% O 2s, 24% C 2s"], [31.7, 70.7, 1, "62% O 2s"], [280.0, 435.5, 8, "99% C 1s", "DFT's"], [523.5, 793.8, 2, "100% O 1s", "DFT's"]], "BEB_cross_section_Å²": {"12 eV": 0.139, "15 eV": 0.996, "20 eV": 3.77, "30 eV": 8.08, "50 eV": 11.8, "70 eV": 12.8, "100 eV": 12.6, "200 eV": 10.2, "500 eV": 6.03, "1000 eV": 3.67}, "its_peak": {"eV": 78, "Å²": 12.8}, "BEB_rate_coefficient_for_Maxwellian_electrons_m³_per_s": {"kT = 2 eV": 1.5e-16, "kT = 3 eV": 1.6e-15, "kT = 5 eV": 1.3e-14, "kT = 10 eV": 7.8e-14}, "agreement": "Its first level, at 10.21 eV, is 4% above ωB97M-V's vertical ionisation energy. Its peak is 12% above that on Hartree–Fock's levels, and its rate at kT = 3 eV is 32% above theirs."}, "in_ωB97M-V": {"dipole_moment_D": 2.11, "mean_polarisability_Å³": 8.6}, "atoms_in_ωB97X-D3(BJ)_Å": "C 0.000 0.000 0.000; C 1.501 0.373 0.081; C 2.351 -0.884 0.309; C 1.731 1.424 1.176; O 1.756 0.913 -1.172; H -0.302 -0.442 0.962; H -0.174 -0.733 -0.801; H -0.611 0.894 -0.190; H 3.421 -0.624 0.302; H 2.168 -1.619 -0.490; H 2.115 -1.346 1.280; H 1.110 2.313 0.988; H 1.480 1.017 2.168; H 2.787 1.734 1.188", "run_times": ["ωB97X-D3(BJ) relaxations of a neutral species, with its vibrations, and its single points in four functionals and with spin–orbit coupling, and its ions at that structure, its Hartree–Fock orbitals and its dipole in small fields, in PySCF (14 atoms): 989 s on 4 vCPUs (AMD EPYC).", "ωB97X-D3(BJ) single points of a neutral and its cation, with the neutral's Hartree–Fock orbitals and G0W0 levels, in PySCF (14 atoms): 57 s on 4 vCPUs (AMD EPYC)."]}